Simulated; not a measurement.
{"formula": "Y2Pd3Au3", "space_group": "R32", "property": "relaxed structure and formation energy", "method": {"name": "r²SCAN", "program": "dft", "known_error": "On alloys and other crystals with few anions or none in our tests, it missed measured formation enthalpies by 0.05 eV per atom and volumes by 1.5% on average. Its competing phases and elements may have used any of our builds. Put on one zero, their energies agreed within 0.13 meV per atom in nine of ten, but about one magnetic run in fifty ended in another state."}, "notes": ["A learned potential took the relaxation's first steps, and DFT finished it. No distortion of lower symmetry was looked for, except any that an order of spins or orbitals brings, so the crystal may be unstable against one.", "The values with spin–orbit coupling rest on a further run, with no atom moved. All the others leave it out.", "The hull is built from a list of measured and predicted phases of these elements, in the same method. Most of those were relaxed by a learned potential and then loosely by DFT, which in a few left the potential's cell as it was.", "In our tests the cohesive energies of 22 transition metals missed by 0.4 eV per atom on average, and a compound carries its elements' errors in proportion.", "The states at the Fermi level are averaged over about 0.1 eV.", "The formation energy is relative to hcp Y (ferromagnetic in r²SCAN, unlike the real metal; the moments lower that metal by about 40 meV per Y atom), fcc Pd (ferromagnetic in r²SCAN, unlike the real metal; the moments lower that metal by about 10 meV per Pd atom) and fcc Au.", "Our list of phases has no other structure of this formula, so none was compared."], "caution": "Some of these results are doubtful; see the notes after them.", "values": {"formation_energy_eV_per_atom": -0.759, "energy_above_hull_meV_per_atom": 89, "cohesive_energy_eV_per_atom": 4.61, "band_gap_eV": 0.0, "states_at_fermi_level_per_eV_per_atom": 0.5, "unenhanced_sommerfeld_coefficient_mJ_per_K2_per_mol_of_atoms": 1.17, "density_g_per_cm3": 11.85, "volume_Å3_per_atom": 19.05, "magnetic_order": "none", "formation_energy_with_spin_orbit_eV_per_atom": -0.76, "band_gap_with_spin_orbit_eV": 0.0, "states_at_fermi_level_with_spin_orbit_per_eV_per_atom": 0.49, "dimensions_of_bonding": 3, "is_polar": false, "nearest_neighbours_Å": {"Pd–Au": 2.68, "Y–Pd": 2.96}, "neighbours": {"Y": "6 Pd (3 at 2.96 and 3 at 3.00 Å) and 6 Au (3 at 2.96 and 3 at 3.04 Å) [icosahedron]", "Pd": "6 Au (2 at 2.68, 2 at 3.28 and 2 at 3.31 Å), 4 Y (2 at 2.96 and 2 at 3.00 Å) and 2 Pd at 3.02 Å", "Au": "6 Pd (2 at 2.68, 2 at 3.28 and 2 at 3.31 Å), 4 Y (2 at 2.96 and 2 at 3.04 Å) and 4 Au (2 at 3.06 and 2 at 3.45 Å)"}, "lowest_mixture_of_other_formulas": [{"formula": "Y2Pd5Au", "space_group": "Pbam", "share_of_atoms": 0.6, "formation_energy_eV_per_atom": -0.907, "structure_is_from": "Alexandria"}, {"formula": "YAu3", "space_group": "Pmmn", "share_of_atoms": 0.4, "formation_energy_eV_per_atom": -0.759, "structure_is_from": "the Materials Project"}], "energy_above_that_mixture_meV_per_atom": 89}, "structure": {"cell": {"a": 7.368, "c": 9.726}, "sites": [["Y", "6c", 0, 0, 0.246], ["Pd", "9d", 0.2369, 0, 0], ["Au", "9e", 0.7599, 0, 0.5]], "relaxed_in": "r²SCAN", "before_relaxation": {"source": "a calculated one from the Alexandria database", "space_group": "R32", "cell": {"a": 7.416, "c": 9.846}, "sites": [["Y", "6c", 0, 0, 0.2457], ["Pd", "9d", 0.2365, 0, 0], ["Au", "9e", 0.761, 0, 0.5]]}}, "notes_on_the_results": {"notes": ["In a separate calculation of its elastic constants at 0 K, a strain lowered the structure's energy, so it came out mechanically unstable. These values are for it undistorted.", "No lower state came from starting with parallel or opposed spins."]}, "run_times": {"relaxation_and_ground_state": ["The learned potential PET-MAD, first guess at the structure, which DFT may not use (8 atoms): 9 s on 4 vCPUs (Intel Xeon).", "r²SCAN single point, 7 runs (8 atoms): from 20 s (256 k-points, light settings) to 52 s (9×9×9 k-mesh) on 4 vCPUs (Intel Xeon), summing to 4.1 min.", "r²SCAN single point, 4 runs (16 atoms, 128 k-points, spin-polarised, light settings): 9 to 29 s each on 16 vCPUs, summing to 73 s.", "r²SCAN relaxation (8 atoms, 256 k-points, 5 steps): 32 s on 4 vCPUs (Intel Xeon).", "r²SCAN single point with band energies (8 atoms, 324 k-points, bands at 182 k-points): 13 s on 16 vCPUs (AMD EPYC).", "r²SCAN single point with density of states (8 atoms, 112 k-points, 896-point k-mesh for the density of states): 29 s on 4 vCPUs (Intel Xeon).", "r²SCAN+SOC single point with density of states (8 atoms, 112 k-points, 896-point k-mesh for the density of states): 20 s on 16 vCPUs (AMD EPYC).", "Together these used 49 vCPU-minutes."]}}